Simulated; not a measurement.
{"formula": "Sc4IrPd3", "space_group": "P4/mmm", "property": "Mössbauer parameters", "of": {"nucleus": "193Ir"}, "method": {"name": "r²SCAN", "program": "dft", "known_error": "These runs use the DFT code's usual PAW data, as the ground state did."}, "notes": ["The hyperfine field rests on the calculated magnetic order, leaves out its orbital and dipolar parts, which can be as large, and isn't given as a value. It has hardly been tested at this nucleus, and may be several times off.", "Spin–orbit coupling is left out, which can move the gradients at and beside Ir. In our tests it moved some heavy elements' by next to nothing, and Bi's in Bi₂Se₃ by over half.", "The gradients are those of the magnetic state, whose order, uneven filling of the orbitals or slight distortion can give a site a gradient or an asymmetry that the structure's symmetry forbids."], "caution": "The crystal's structure or ground state is in some doubt; see the notes after the results.", "structure": {"cell": {"a": 3.239, "c": 13.363}, "sites": [["Sc", "2g", 0, 0, 0.1206], ["Sc", "2g", 0, 0, 0.3738], ["Ir", "1c", 0.5, 0.5, 0], ["Pd", "1d", 0.5, 0.5, 0.5], ["Pd", "2h", 0.5, 0.5, 0.2479]], "relaxed_in": "r²SCAN", "starting_structure": "a calculated one from the Alexandria database"}, "values": {"sites": {"Ir": {"isomer_shift_mm_per_s": 1.34, "quadrupole_splitting_mm_per_s": -0.18, "Vzz_1e21_V_per_m2": -1.18, "asymmetry": 0, "Vzz_axis": "along c", "contact_hyperfine_field_T": null}}}, "ground_state": {"method": "r²SCAN", "program": "dft", "energy_above_hull_meV_per_atom": 11, "magnetic_order": "ferromagnetic", "kind_of_order_is_decided_in_this_method": false}, "notes_on_the_results": {"notes": ["The parameters are for atoms at rest. Velocities are for the γ ray of 73 keV. The splitting has the sign of eQVzz, for the ground level's tabulated quadrupole moment Q of +751 mb (Stone, IAEA, INDC(NDS)-0833, 2021).", "At Ir, a coarser mesh of k-points changes the quadrupole splitting by 0.04 mm/s.", "At Ir the calculation gives a contact hyperfine field of +21.7 T, counted as positive along the crystal's net spin moment.", "By Löwdin's projections in the DFT code, Ir's d orbitals hold 8.13 electrons, and dxy + dx²−y² − (dxz + dyz)/2 − dz² is −0.07, with z along the axis of Vzz. These counts move charge from anions to cations, so they compare only between sites with like neighbours, and to about 0.03 electron. A positive imbalance makes Vzz more positive, but uneven p orbitals, which aren't counted, often outweigh it.", "The isomer shift is against Ir metal, from the density at the nucleus by a straight line that is fitted to the measured shifts of 7 sites. So few sites make the known error itself unsure, and five of them are complex ions, which we calculated in salts of our own choice.", "The remaining notes are on the crystal's structure and ground state.", "The magnetic order is undecided, since the lowest states are too close to rank with confidence. DFT often gives a metal weak moments that the real one lacks, so this one's may not be real."]}, "run_times": {"this_property": ["r²SCAN single point with electric field gradients (8 atoms, 2,704 k-points, spin-polarised): 2.2 min on 16 vCPUs (Intel Xeon).", "r²SCAN single point with electric field gradients on a coarser k-mesh as a check (8 atoms, 1,350 k-points, spin-polarised): 4.2 min on 4 vCPUs (Intel Xeon).", "r²SCAN single point (8 atoms, 676 k-points, spin-polarised): 83 s on 4 vCPUs (AMD EPYC).", "Together these used 58 vCPU-minutes."]}}